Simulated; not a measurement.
{"formula": "RbNaHfF6", "space_group": "P-31c", "property": "elastic stiffness", "method": {"name": "r²SCAN, from the stresses under strains of about 1% with the atoms relaxed, at 0 K", "program": "dft", "known_error": "In our tests of r²SCAN on semiconductors and insulators without moments, the bulk modulus was typically 6% from the measured one (167 crystals), and the shear modulus 4%, mostly too high (57)."}, "notes": ["The constants are the independent ones, in Voigt's notation, with x along a and y in the plane of a and b.", "The first three moduli are a polycrystal's, as Hill's means of Reuss's and Voigt's bounds, and they give the sound speeds and the Debye temperature. The hydrostatic bulk modulus is a single crystal's, in the limit of zero pressure. The minimum conductivity is Cahill's estimate of what vibrations alone would carry in the same solid fully disordered, at high temperature, and isn't the crystal's.", "An elastically stable crystal can still have unstable vibrations.", "The values leave out spin–orbit coupling.", "The remaining notes are on the crystal's structure and ground state.", "The gap of a halide in r²SCAN is typically 25 to 35% too narrow, by our tests."], "structure": {"cell": {"a": 5.827, "c": 11.611}, "sites": [["Rb", "2b", 0, 0, 0], ["Na", "2c", "1/3", "2/3", 0.25], ["Hf", "2d", "2/3", "1/3", 0.25], ["F", "12i", 0.0366, 0.3964, 0.6528]], "relaxed_in": "r²SCAN", "starting_structure": "a calculated one from the Alexandria database"}, "values": {"bulk_modulus_GPa": 22.1, "shear_modulus_GPa": 9.4, "young_modulus_GPa": 24.7, "poisson_ratio": 0.31, "elastically_stable": true, "elastic_constants_GPa": {"C11": 41.7, "C12": 23.4, "C13": 15.0, "C33": 23.1, "C44": 12.4, "C15": 4.4}, "density_g_per_cm3": 3.9, "hydrostatic_bulk_modulus_GPa": 20.6, "bulk_modulus_bounds_GPa": [20.6, 23.7], "shear_modulus_bounds_GPa": [8.4, 10.3], "universal_anisotropy_index": 1.3, "bulk_over_shear_modulus": 2.36, "young_moduli_along_x_y_z_GPa": [22.8, 22.8, 16.2], "linear_compressibilities_along_x_y_z_per_TPa": [7.69, 7.69, 33.3], "longitudinal_sound_speed_km_per_s": 2.98, "transverse_sound_speed_km_per_s": 1.55, "mean_sound_speed_km_per_s": 1.74, "debye_temperature_K": 194, "minimum_lattice_thermal_conductivity_W_per_m_K": 0.48}, "ground_state": {"method": "r²SCAN", "program": "dft", "energy_above_hull_meV_per_atom": 28, "magnetic_order": "none"}, "run_times": {"this_property": ["r²SCAN relaxation in a fixed cell for the elastic constants, 5 runs (18 atoms, 75 k-points): from 7 s (2 steps) to 19 s (5 steps) on 16 vCPUs, summing to 58 s."]}}